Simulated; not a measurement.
{"formula": "Na2S", "space_group": "Fm-3m", "property": "the elastic constants, and the bulk, shear and Young's moduli", "method": {"name": "small strains, starting from the crystal as relaxed in r²SCAN", "program": "VASP 6.6.1", "run_in": "r²SCAN", "as_run": ["VASP strained the relaxed crystal, in r²SCAN."], "in_general": "The cell is strained slightly along each independent direction, its atoms are relaxed, and the elastic constants are read from the stresses, in the ground state's own method and magnetic order. The moduli are Hill's means for a dense polycrystal at 0 K. They say how a perfect crystal gives at first, and nothing of when it yields or breaks. Our DFT code, VASP or ABINIT gives the forces and stresses, and our own scripts fit the constants to them. Outside our DFT code they also relax the atoms, and they correct VASP's stress for its cutoff."}, "notes": ["VASP strained the relaxed crystal, in r²SCAN."], "values": {"bulk_modulus_in_GPa": 31, "shear_modulus_in_GPa": 21, "Young's_modulus_in_GPa": 51}, "structure": {"cell": {"a": 6.497}, "sites": [["Na", "8c", 0.25, 0.25, 0.25], ["S", "4a", 0, 0, 0]], "relaxed_in": "r²SCAN", "starting_structure": "a measured one from the Crystallography Open Database"}, "notes_on_the_results": {"notes": ["Elastic constants in GPa (atoms relaxed under strains of about 1%): C₁₁ = 58.3, C₁₂ = 17.1, C₄₄ = 21.0.", "A polycrystal, by Hill's mean: bulk modulus 30.8 GPa, shear modulus 20.8 GPa, Young's modulus 51.0 GPa, Poisson's ratio 0.22."]}, "run_times": {"this_calculation": ["The learned potential PET-OMat, finite-difference Hessian to precondition DFT's relaxation, 2 runs (3 atoms): 10 s each on 4 vCPUs (AMD EPYC).", "VASP, r²SCAN relaxation in a fixed cell for the elastic constants, 2 runs (3 atoms, 7×7×7 k-mesh): 97 s (2 steps) and 2.4 min (3 steps) on 4 vCPUs (AMD EPYC).", "Together these used 17 vCPU-minutes."]}}